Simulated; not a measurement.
{"formula": "K2U2HfS6", "space_group": "C2/m", "property": "plasma frequency and Fermi velocity", "method": {"name": "r²SCAN+rVV10", "program": "The DFT code and BoltzTraP2 26.3.1", "known_error": "In our tests on 28 metals, its plasma frequencies missed the measured ones by 13% in the median and were mostly too high, most of all in the magnets Fe and FeSn, at 1.7 and 2.6 times the measured."}, "notes": ["In reality an actinide's 5f bands are much changed by spin–orbit coupling and by correlation, which are left out, so these figures are only a rough guide wherever those bands reach the Fermi level.", "These are the figures of the magnetic order that is given, and can change much with that order.", "The remaining notes are on the crystal's structure and ground state.", "A partly filled 5f shell has several states in r²SCAN, and a calculation can end in one that is up to 0.1 eV per atom above the lowest, with another gap and another ranking of the magnetic orders.", "The ground state's moments on uranium are the spins alone, without the orbital moments that spin–orbit coupling brings. The real moments on uranium, and their order, may be quite different, or they may vanish.", "r²SCAN puts the filled 5f levels of uranium too high and the empty ones too low, which can close a gap, and then makes its magnetic order unreliable.", "r²SCAN+rVV10 can give a metal moments that are too large, or that the real one lacks, and can choose the wrong order."], "caution": "Some of these results are doubtful; see the notes after them.", "structure": {"cell": {"a": 6.9, "b": 11.754, "c": 7.76, "beta": 107.34}, "sites": [["K", "4g", 0, 0.1711, 0], ["U", "4h", 0, 0.3349, 0.5], ["Hf", "2c", 0, 0, 0.5], ["S", "4i", 0.2383, 0, 0.3], ["S", "8j", 0.223, 0.1559, 0.6995]], "relaxed_in": "r²SCAN+rVV10", "starting_structure": "a calculated one from the Alexandria database"}, "values": {"plasma_frequency_eV": null, "rms_fermi_velocity_1e5_m_per_s": null, "resistivity_times_mean_free_path_1e-16_ohm_m2": null, "spin_polarisation_of_current_percent": null}, "ground_state": {"method": "r²SCAN+rVV10", "program": "dft", "energy_above_hull_meV_per_atom": 33, "magnetic_order": "ferromagnetic", "kind_of_order_is_decided_in_this_method": false}, "notes_on_the_results": {"notes": ["The sums over the Fermi surface are at 300 K, without spin–orbit coupling, averaged over magnetic domains. The plasma frequency is Drude's, unscreened. All electrons are taken to have one mean free path λ, which isn't calculated. Correlations that make electrons heavier are left out. The figures below failed a check, so they are only a guide, and aren't given as values.", "The plasma frequency is 0.55 eV along b, 0.40 at 2° from a and 0.14 at 2° from the normal to the ab plane, with a root mean square of 0.40. The root-mean-square velocity is 1.92 × 10⁵ m/s.", "The resistivity times λ is 419 × 10⁻¹⁶ Ω m² along b, 615 along a and 4800 normal to the ab plane, with a harmonic mean of 711. A product of over 999 isn't given as a value, since it is only rough, and the k-mesh's noise can make it far too low.", "The mean plasma frequency is 0.40 eV for the majority spin and 0.00 eV for the minority spin, which add in squares. In these sums the two spins have 0.05 and 0.00 states per eV and atom. With one relaxation time, the current's spin polarisation is 100%, in favour of the majority spin.", "A plasma frequency under 0.2 eV may be mostly the k-mesh's noise.", "These figures fail our check of the slopes at some points, where the interpolated ones are about 8% too steep.", "The remaining notes are on the crystal's structure and ground state.", "The magnetic order is undecided, since an order that lay near or below parallel spins in rougher runs has no final run on this structure.", "The ground state's bands, in r²SCAN+rVV10, touch or overlap only slightly, and that functional can close a real gap.", "Spin–orbit coupling takes the ground state's density of states at the Fermi level from 0.08 to 0.05 per eV per atom."]}, "run_times": {"this_property": ["r²SCAN+rVV10 single point with band energies, 44 runs (11 atoms, 336 k-points, spin-polarised): from 70 s (bands at 713 k-points) to 4.0 min (bands at 810 k-points) on 16 vCPUs, summing to 1.9 h.", "BoltzTraP2, band interpolation and Boltzmann transport, 4 runs (11 atoms, 8 bands): from 3 s (141 irreducible k-points) to 36 s (2,851 irreducible k-points) on 4 vCPUs (AMD EPYC), summing to 47 s.", "BoltzTraP2, band interpolation and Boltzmann transport, 2 runs (11 atoms, 8 bands): 2.5 min (8,020 irreducible k-points) and 16 min (17,011 irreducible k-points) on 32 vCPUs.", "Together these used 40 vCPU-hours."]}}